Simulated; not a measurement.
{"material": "TiN(001) on B-ended TiB₂(0001) (aluminium diboride structure)", "family": "metal films on borides", "design": {"metal": "TiN(001)", "substrate": "TiB2(0001):B"}, "interface": "TiN(001) on B-ended TiB₂(0001) (aluminium diboride structure)", "metal_structure": "rock salt", "model": "A clean film on a clean face, at 0 K. It is strained to a common cell with at least six of its atoms to a layer, and never to a smaller one or a multiple of that, even where the two lattices match, so it usually meets the face at many different sites. The work of adhesion is the work to part them, or twice the metal's surface energy if that is less. The contact angle follows from it by the Young–Dupré equation.", "method": "r²SCAN+rVV10 with PAW at 450 eV, in the DFT code. The learned potential PET-MAD searched for the face's reconstruction and the film's placing, and DFT relaxed the lowest that it found, with the ceramic's lower half held and the film's outer layers rigid. There is no dipole correction. Each material's crystal and surface energy, and an insulator's band edges, were calculated once beforehand, and aren't among this design's timed runs.", "check_against_measurements": {"summary": "The work of adhesion was compared with published wetting, mostly read at second hand (Samsonov 1973, Passerone 2006 and 2007, and others). Nearly all is of liquid drops, whose works were divided by 0.78, the median ratio of the liquids' measured tensions to the calculated surface energies. On 18 pairs, changes were 1.21 J/m² off, against 1.36 for predicting none. All 18 were calculated to wet fully, though 13 were measured at over 90°, perhaps on oxidised faces. Each value is then twice the metal's surface energy, whatever the substrate. With one disputed pair, Cu on TiB₂, the method is no better than predicting no change. The height is unchecked. Those pairs are all on TiB₂, ZrB₂ and HfB₂, so the other borides are unchecked, as are films of Sb, Bi and compounds.", "properties": {"work of adhesion": {"bar": "missed, with an error in a change of 1.21 J/m² where at most 0.45 was allowed, and 55% of signs right where 80% were needed", "least_change_taken_as_resolved": "1.3 J/m²"}}}, "warnings": ["The film is perfectly ordered, and none of its elements is let gather at a face. Its contact angle is only formal."], "caution": "Some of these results are doubtful; see the notes after them.", "work_of_adhesion_J_per_m2": 3.14, "work_to_part_J_per_m2": 3.14, "work_to_part_before_sides_relax_J_per_m2": 5.41, "work_to_part_by_PET_MAD_J_per_m2": 1.65, "given_back_as_sides_relax_J_per_m2": {"film": 2.14, "ceramic": 0.13}, "contact_angle_degrees": 40, "metal_surface_energy_J_per_m2": 1.78, "ceramic_surface_energy_mean_of_both_faces_J_per_m2": 4.68, "first_layer_above_highest_ceramic_atom_angstrom": 2.29, "first_layer_to_nearest_ceramic_atom": {"N–Ti": {"least_angstrom": 4.16, "mean_angstrom": 4.3, "film_atoms": 11, "film_atoms_near_the_least": 11, "near_means_within_angstrom": 0.35}, "N–B": {"least_angstrom": 2.64, "mean_angstrom": 2.74, "film_atoms": 11, "film_atoms_near_the_least": 11, "near_means_within_angstrom": 0.35}, "Ti–Ti": {"least_angstrom": 3.46, "mean_angstrom": 3.89, "film_atoms": 11, "film_atoms_near_the_least": 4, "near_means_within_angstrom": 0.35}, "Ti–B": {"least_angstrom": 2.29, "mean_angstrom": 2.37, "film_atoms": 11, "film_atoms_near_the_least": 11, "near_means_within_angstrom": 0.35}}, "in_the_top_angstrom_of_a_cell_of_the_bare_face": "2 B", "area_angstrom2": 94.9, "film_principal_strains": [0.0117, -0.0442], "angle_as_laid_between_film_shortest_in_plane_bond_and_face_shortest_repeat_degrees": 3.2, "k_mesh": [3, 3, 1], "structure_relaxed_by_PET_MAD": {"cell_angstrom": [[-9.068, 0.0, 0.0], [3.023, -10.47, 0.0], [0.0, 0.0, 27.926]], "elements": ["Ti", "Ti", "Ti", "Ti", "Ti", "Ti", "Ti", "Ti", "Ti", "Ti", "Ti", "Ti", "B", "B", "B", "B", "B", "B", "B", "B", "B", "B", "B", "B", "B", "B", "B", "B", "B", "B", "B", "B", "B", "B", "B", "B", "Ti", "Ti", "Ti", "Ti", "Ti", "Ti", "Ti", "Ti", "Ti", "Ti", "Ti", "Ti", "B", "B", "B", "B", "B", "B", "B", "B", "B", "B", "B", "B", "B", "B", "B", "B", "B", "B", "B", "B", "B", "B", "B", "B", "Ti", "Ti", "Ti", "Ti", "Ti", "Ti", "Ti", "Ti", "Ti", "Ti", "Ti", "Ti", "B", "B", "B", "B", "B", "B", "B", "B", "B", "B", "B", "B", "B", "B", "B", "B", "B", "B", "B", "B", "B", "B", "B", "B", "Ti", "Ti", "Ti", "Ti", "Ti", "Ti", "Ti", "Ti", "Ti", "Ti", "Ti", "N", "N", "N", "N", "N", "N", "N", "N", "N", "N", "N", "Ti", "Ti", "Ti", "Ti", "Ti", "Ti", "Ti", "Ti", "Ti", "Ti", "Ti", "N", "N", "N", "N", "N", "N", "N", "N", "N", "N", "N", "Ti", "Ti", "Ti", "Ti", "Ti", "Ti", "Ti", "Ti", "Ti", "Ti", "Ti", "N", "N", "N", "N", "N", "N", "N", "N", "N", "N", "N", "Ti", "Ti", "Ti", "Ti", "Ti", "Ti", "Ti", "Ti", "Ti", "Ti", "Ti", "N", "N", "N", "N", "N", "N", "N", "N", "N", "N", "N"], "positions_angstrom": [[-4.534, -7.853, 5.5], [-6.045, -5.235, 5.5], [-7.556, -2.617, 5.5], [-1.511, -7.853, 5.5], [-3.022, -5.235, 5.5], [-4.534, -2.617, 5.5], [-3.022, -10.47, 5.5], [1.512, -7.853, 5.5], [0.0, -5.235, 5.5], [-1.511, -2.617, 5.5], [0.0, -10.47, 5.5], [-6.045, -10.47, 5.5], [-4.534, -6.108, 7.03], [-6.045, -3.49, 7.03], [-7.556, -0.872, 7.03], [-1.511, -6.108, 7.03], [-3.022, -3.49, 7.03], [-4.534, -0.872, 7.03], [-3.022, -8.725, 7.03], [1.511, -6.108, 7.03], [0.0, -3.49, 7.03], [-1.511, -0.872, 7.03], [0.0, -8.725, 7.03], [-6.045, -8.725, 7.03], [-3.022, -6.98, 7.03], [-4.534, -4.363, 7.03], [-6.045, -1.745, 7.03], [0.0, -6.98, 7.03], [-1.511, -4.363, 7.03], [-3.022, -1.745, 7.03], [-1.511, -9.598, 7.03], [-6.045, -6.98, 7.03], [-7.556, -4.363, 7.03], [0.0, -1.745, 7.03], [1.511, -9.598, 7.03], [-4.534, -9.598, 7.03], [-4.534, -7.853, 8.648], [-6.045, -5.235, 8.648], [-7.556, -2.618, 8.648], [-1.511, -7.853, 8.648], [-3.022, -5.235, 8.648], [-4.534, -2.618, 8.648], [-6.045, 0.0, 8.648], [1.511, -7.853, 8.648], [-0.0, -5.235, 8.648], [-1.511, -2.618, 8.648], [-3.022, 0.0, 8.648], [0.0, 0.0, 8.648], [-4.535, -6.109, 10.266], [-6.046, -3.492, 10.259], [-7.554, -0.873, 10.264], [-1.513, -6.109, 10.255], [-3.026, -3.49, 10.25], [-4.535, -0.873, 10.251], [-3.026, -8.726, 10.265], [1.516, -6.109, 10.259], [0.004, -3.491, 10.254], [-1.507, -0.873, 10.244], [0.004, -8.724, 10.249], [-6.039, -8.727, 10.264], [-3.025, -6.98, 10.257], [-4.538, -4.362, 10.263], [-6.046, -1.745, 10.263], [0.004, -6.98, 10.256], [-1.513, -4.365, 10.249], [-3.024, -1.746, 10.243], [-1.514, -9.598, 10.253], [-6.042, -6.98, 10.266], [-7.551, -4.363, 10.264], [0.004, -1.746, 10.25], [1.517, -9.598, 10.249], [-4.53, -9.597, 10.258], [-4.527, -7.838, 11.919], [-6.048, -5.253, 11.92], [-7.554, -2.611, 11.904], [-1.505, -7.859, 11.864], [-3.041, -5.225, 11.88], [-4.548, -2.616, 11.89], [-6.044, -0.009, 11.904], [1.533, -7.865, 11.883], [-0.001, -5.232, 11.863], [-1.508, -2.624, 11.86], [-3.022, 0.005, 11.859], [0.017, -0.002, 11.89], [-4.524, -6.095, 13.531], [-6.048, -3.495, 13.493], [-7.568, -0.887, 13.546], [-1.511, -6.125, 13.425], [-3.001, -3.465, 13.439], [-4.498, -0.855, 13.45], [-3.02, -8.725, 13.466], [1.48, -6.103, 13.479], [0.007, -3.528, 13.483], [-1.512, -0.877, 13.377], [0.01, -8.697, 13.446], [-6.048, -8.741, 13.526], [-2.988, -6.988, 13.469], [-4.524, -4.35, 13.526], [-6.029, -1.735, 13.545], [0.002, -6.965, 13.441], [-1.515, -4.396, 13.449], [-3.018, -1.742, 13.373], [-1.513, -9.565, 13.482], [-6.049, -6.996, 13.534], [-7.552, -4.367, 13.463], [-0.032, -1.766, 13.452], [1.496, -9.626, 13.439], [-4.526, -9.597, 13.493], [-4.688, -14.648, 15.762], [-8.447, -7.104, 15.718], [-5.674, -7.96, 15.964], [-6.329, -10.679, 15.262], [-7.398, -13.523, 15.362], [-8.159, -16.461, 15.673], [-9.215, -10.045, 15.354], [-10.286, -12.892, 15.256], [-1.87, -15.607, 15.964], [-11.926, -8.911, 15.777], [-3.771, -11.781, 16.017], [-3.664, -16.538, 16.129], [-7.496, -8.946, 16.058], [-4.697, -9.847, 16.142], [-5.576, -12.726, 16.07], [-6.393, -15.594, 16.09], [-10.228, -7.96, 16.092], [-8.306, -11.783, 15.983], [-9.117, -14.621, 16.059], [-3.877, -7.022, 16.13], [-11.034, -10.835, 16.071], [-2.852, -13.716, 16.142], [-2.797, -13.679, 18.159], [-3.653, -16.544, 18.171], [-3.886, -7.017, 18.171], [-4.742, -9.886, 18.159], [-5.595, -12.729, 18.133], [-6.396, -15.582, 18.136], [-7.497, -8.967, 18.124], [-8.304, -11.782, 17.962], [-9.112, -14.599, 18.12], [-10.216, -7.98, 18.141], [-11.012, -10.834, 18.135], [-4.605, -14.635, 18.141], [-8.446, -7.031, 18.132], [-5.698, -7.981, 18.121], [-6.532, -10.84, 18.191], [-7.35, -13.671, 18.173], [-8.161, -16.533, 18.149], [-9.258, -9.893, 18.175], [-10.075, -12.726, 18.192], [-1.84, -15.585, 18.122], [-12.002, -8.93, 18.138], [-3.769, -11.784, 18.133], [-4.593, -14.639, 20.314], [-8.44, -7.024, 20.314], [-5.692, -7.976, 20.314], [-6.516, -10.832, 20.314], [-7.341, -13.688, 20.314], [-8.165, -16.543, 20.314], [-9.264, -9.88, 20.314], [-10.088, -12.736, 20.314], [-1.845, -15.591, 20.314], [-12.012, -8.928, 20.314], [-3.768, -11.784, 20.314], [-3.631, -16.543, 20.314], [-7.478, -8.928, 20.314], [-4.73, -9.88, 20.314], [-5.555, -12.736, 20.314], [-6.379, -15.591, 20.314], [-10.226, -7.976, 20.314], [-8.302, -11.784, 20.314], [-9.127, -14.639, 20.314], [-3.906, -7.024, 20.314], [-11.05, -10.832, 20.314], [-2.807, -13.687, 20.314], [-2.807, -13.688, 22.426], [-3.631, -16.543, 22.426], [-3.906, -7.024, 22.426], [-4.73, -9.88, 22.426], [-5.555, -12.736, 22.426], [-6.379, -15.591, 22.426], [-7.478, -8.928, 22.426], [-8.302, -11.784, 22.426], [-9.127, -14.639, 22.426], [-10.226, -7.976, 22.426], [-11.05, -10.832, 22.426], [-4.593, -14.639, 22.426], [-8.44, -7.024, 22.426], [-5.692, -7.976, 22.426], [-6.516, -10.832, 22.426], [-7.341, -13.688, 22.426], [-8.165, -16.543, 22.426], [-9.264, -9.88, 22.426], [-10.088, -12.736, 22.426], [-1.845, -15.591, 22.426], [-12.012, -8.928, 22.426], [-3.768, -11.784, 22.426]]}, "structure_relaxed_by_DFT": {"cell_angstrom": [[-9.068, 0.0, 0.0], [3.023, -10.47, 0.0], [0.0, 0.0, 27.926]], "elements": ["Ti", "Ti", "Ti", "Ti", "Ti", "Ti", "Ti", "Ti", "Ti", "Ti", "Ti", "Ti", "B", "B", "B", "B", "B", "B", "B", "B", "B", "B", "B", "B", "B", "B", "B", "B", "B", "B", "B", "B", "B", "B", "B", "B", "Ti", "Ti", "Ti", "Ti", "Ti", "Ti", "Ti", "Ti", "Ti", "Ti", "Ti", "Ti", "B", "B", "B", "B", "B", "B", "B", "B", "B", "B", "B", "B", "B", "B", "B", "B", "B", "B", "B", "B", "B", "B", "B", "B", "Ti", "Ti", "Ti", "Ti", "Ti", "Ti", "Ti", "Ti", "Ti", "Ti", "Ti", "Ti", "B", "B", "B", "B", "B", "B", "B", "B", "B", "B", "B", "B", "B", "B", "B", "B", "B", "B", "B", "B", "B", "B", "B", "B", "Ti", "Ti", "Ti", "Ti", "Ti", "Ti", "Ti", "Ti", "Ti", "Ti", "Ti", "N", "N", "N", "N", "N", "N", "N", "N", "N", "N", "N", "Ti", "Ti", "Ti", "Ti", "Ti", "Ti", "Ti", "Ti", "Ti", "Ti", "Ti", "N", "N", "N", "N", "N", "N", "N", "N", "N", "N", "N", "Ti", "Ti", "Ti", "Ti", "Ti", "Ti", "Ti", "Ti", "Ti", "Ti", "Ti", "N", "N", "N", "N", "N", "N", "N", "N", "N", "N", "N", "Ti", "Ti", "Ti", "Ti", "Ti", "Ti", "Ti", "Ti", "Ti", "Ti", "Ti", "N", "N", "N", "N", "N", "N", "N", "N", "N", "N", "N"], "positions_angstrom": [[-4.534, -7.853, 5.5], [-6.045, -5.235, 5.5], [-7.556, -2.617, 5.5], [-1.511, -7.853, 5.5], [-3.022, -5.235, 5.5], [-4.534, -2.617, 5.5], [-3.022, -10.47, 5.5], [1.512, -7.853, 5.5], [0.0, -5.235, 5.5], [-1.511, -2.617, 5.5], [0.0, -10.47, 5.5], [-6.045, -10.47, 5.5], [-4.534, -6.108, 7.03], [-6.045, -3.49, 7.03], [-7.556, -0.872, 7.03], [-1.511, -6.108, 7.03], [-3.022, -3.49, 7.03], [-4.534, -0.872, 7.03], [-3.022, -8.725, 7.03], [1.511, -6.108, 7.03], [0.0, -3.49, 7.03], [-1.511, -0.872, 7.03], [0.0, -8.725, 7.03], [-6.045, -8.725, 7.03], [-3.022, -6.98, 7.03], [-4.534, -4.363, 7.03], [-6.045, -1.745, 7.03], [0.0, -6.98, 7.03], [-1.511, -4.363, 7.03], [-3.022, -1.745, 7.03], [-1.511, -9.598, 7.03], [-6.045, -6.98, 7.03], [-7.556, -4.363, 7.03], [0.0, -1.745, 7.03], [1.511, -9.598, 7.03], [-4.534, -9.598, 7.03], [-4.534, -7.853, 8.648], [-6.045, -5.235, 8.648], [-7.556, -2.618, 8.648], [-1.511, -7.853, 8.648], [-3.022, -5.235, 8.648], [-4.534, -2.618, 8.648], [-6.045, 0.0, 8.648], [1.511, -7.853, 8.648], [0.0, -5.235, 8.648], [-1.511, -2.618, 8.648], [-3.022, 0.0, 8.648], [0.0, 0.0, 8.648], [-4.536, -6.108, 10.263], [-6.048, -3.49, 10.267], [-7.554, -0.873, 10.261], [-1.512, -6.107, 10.255], [-3.026, -3.492, 10.247], [-4.539, -0.871, 10.25], [-3.024, -8.723, 10.26], [1.514, -6.11, 10.26], [0.003, -3.492, 10.252], [-1.507, -0.872, 10.247], [0.002, -8.724, 10.248], [-6.04, -8.725, 10.262], [-3.025, -6.978, 10.261], [-4.538, -4.363, 10.263], [-6.047, -1.744, 10.261], [0.001, -6.981, 10.254], [-1.513, -4.364, 10.247], [-3.027, -1.745, 10.247], [-1.514, -9.596, 10.252], [-6.042, -6.98, 10.263], [-7.554, -4.365, 10.26], [0.006, -1.747, 10.25], [1.515, -9.597, 10.246], [-4.53, -9.598, 10.268], [-4.529, -7.844, 11.902], [-6.049, -5.245, 11.9], [-7.558, -2.607, 11.885], [-1.508, -7.858, 11.858], [-3.035, -5.22, 11.863], [-4.541, -2.614, 11.866], [-6.042, -0.011, 11.886], [1.526, -7.87, 11.86], [-0.003, -5.23, 11.857], [-1.515, -2.619, 11.826], [-3.018, 0.002, 11.826], [0.008, -0.004, 11.866], [-4.525, -6.09, 13.485], [-6.05, -3.496, 13.478], [-7.572, -0.884, 13.525], [-1.513, -6.125, 13.408], [-2.998, -3.462, 13.418], [-4.492, -0.854, 13.429], [-3.025, -8.728, 13.429], [1.483, -6.107, 13.459], [-0.005, -3.521, 13.462], [-1.514, -0.876, 13.341], [0.004, -8.701, 13.429], [-6.052, -8.739, 13.494], [-2.992, -6.981, 13.465], [-4.526, -4.35, 13.495], [-6.028, -1.734, 13.524], [0.004, -6.964, 13.397], [-1.513, -4.387, 13.428], [-3.018, -1.743, 13.341], [-1.505, -9.568, 13.463], [-6.054, -6.998, 13.484], [-7.553, -4.36, 13.428], [-0.04, -1.764, 13.428], [1.489, -9.627, 13.418], [-4.528, -9.593, 13.479], [-4.633, -14.652, 15.706], [-8.456, -7.047, 15.628], [-5.695, -7.971, 15.842], [-6.398, -10.73, 15.295], [-7.369, -13.595, 15.373], [-8.161, -16.515, 15.661], [-9.251, -9.957, 15.38], [-10.22, -12.831, 15.296], [-1.855, -15.591, 15.841], [-11.986, -8.911, 15.705], [-3.775, -11.782, 15.905], [-3.646, -16.511, 16.056], [-7.499, -8.922, 16.005], [-4.735, -9.866, 16.093], [-5.559, -12.74, 16.014], [-6.378, -15.597, 16.007], [-10.232, -7.974, 16.005], [-8.308, -11.778, 15.954], [-9.117, -14.638, 16.003], [-3.905, -7.053, 16.056], [-11.059, -10.824, 16.016], [-2.814, -13.696, 16.093], [-2.806, -13.678, 18.057], [-3.657, -16.538, 18.058], [-3.893, -7.026, 18.059], [-4.742, -9.885, 18.057], [-5.592, -12.731, 18.032], [-6.394, -15.583, 18.019], [-7.494, -8.957, 18.018], [-8.308, -11.781, 17.894], [-9.121, -14.604, 18.019], [-10.218, -7.98, 18.016], [-11.024, -10.832, 18.032], [-4.605, -14.631, 18.054], [-8.451, -7.023, 18.046], [-5.706, -7.973, 18.041], [-6.534, -10.834, 18.091], [-7.352, -13.675, 18.068], [-8.164, -16.54, 18.036], [-9.263, -9.888, 18.068], [-10.081, -12.729, 18.09], [-1.842, -15.59, 18.041], [-12.01, -8.932, 18.054], [-3.774, -11.782, 18.053], [-4.598, -14.637, 20.214], [-8.445, -7.023, 20.214], [-5.697, -7.974, 20.214], [-6.521, -10.83, 20.214], [-7.346, -13.686, 20.214], [-8.17, -16.541, 20.214], [-9.269, -9.878, 20.214], [-10.093, -12.734, 20.214], [-1.85, -15.589, 20.214], [-12.017, -8.926, 20.214], [-3.774, -11.782, 20.214], [-3.636, -16.541, 20.214], [-7.483, -8.926, 20.214], [-4.735, -9.878, 20.214], [-5.56, -12.734, 20.214], [-6.384, -15.589, 20.214], [-10.231, -7.974, 20.214], [-8.307, -11.782, 20.214], [-9.132, -14.637, 20.214], [-3.911, -7.023, 20.214], [-11.055, -10.83, 20.214], [-2.812, -13.686, 20.214], [-2.812, -13.686, 22.327], [-3.636, -16.541, 22.327], [-3.911, -7.023, 22.327], [-4.735, -9.878, 22.327], [-5.56, -12.734, 22.327], [-6.384, -15.589, 22.327], [-7.483, -8.926, 22.327], [-8.307, -11.782, 22.327], [-9.132, -14.637, 22.327], [-10.231, -7.974, 22.327], [-11.055, -10.83, 22.327], [-4.598, -14.637, 22.327], [-8.445, -7.023, 22.327], [-5.697, -7.974, 22.327], [-6.521, -10.83, 22.327], [-7.346, -13.686, 22.327], [-8.17, -16.541, 22.327], [-9.269, -9.878, 22.327], [-10.093, -12.734, 22.327], [-1.85, -15.589, 22.327], [-12.017, -8.926, 22.327], [-3.774, -11.782, 22.327]]}, "notes_on_the_results": {"warnings": ["The first layer has been pulled out of shape. For 2 of its 11 Ti, the nearest atom of the film's other layers is 2.80 Å away, against 2.11 Å as it was laid. Parting the film just behind that layer wasn't calculated."]}, "run_times": ["search of a film's placings with PET-MAD (196 atoms): 220 s on 16 vCPUs (AMD EPYC).", "r²SCAN+rVV10 relaxation of a slab, 5 runs (88 to 196 atoms): 56 to 1,382 s each on 16 vCPUs (AMD EPYC, Intel Xeon)."]}